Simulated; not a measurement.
{"formula": "YCuSe2", "space_group": "P1", "property": "refractive index and optical absorption", "method": {"name": "r²SCAN by independent particles, moved to HSE06's gap, without excitons, local fields, phonons or spin–orbit coupling", "program": "dft", "known_error": "In our tests on 54 crystals with direct gaps over 1.2 eV, it missed the refractive index measured below the gap by 3% on average, while Abbe numbers were about a quarter too high, and absorption near the edge was often only half the measured."}, "notes": ["The onsets share the error of HSE06's gap. In our tests on 80 compounds of Cu or Ag, HSE06 missed the measured gap by 0.35 eV on average, and was usually too narrow.", "The remaining notes are on the crystal's structure and ground state.", "r²SCAN puts Cu's and Ag's filled d levels too high, so such a compound's gap is typically 0.6 to 1.1 eV too narrow, and can close."], "caution": "Some of these results are doubtful; see the notes after them.", "values": {"refractive_index_at_long_wavelengths": 2.72, "electronic_permittivity": 7.39, "refractive_index_at_589_nm": 3.12, "refractive_index_at_589_nm_by_polarisation": {"at 48° from a": 3.04, "at 42° from a": 3.14, "at 29° from c": 3.19}, "birefringence_at_long_wavelengths": 0.131, "birefringence_at_589_nm": 0.152, "abbe_number": null, "onset_of_direct_absorption_at_1_per_μm_eV": 2.18, "onset_above_band_gap_eV": 0.66, "onset_of_direct_absorption_at_10_per_μm_eV": 2.7, "direct_absorption_at_589_nm_per_μm": 0.48, "efficiency_of_an_ideal_solar_cell_0.5_μm_thick_by_direct_absorption_percent": 13.2}, "structure": {"cell": {"a": 5.725, "b": 5.729, "c": 7.041, "alpha": 111.76, "beta": 113.81, "gamma": 90.73}, "sites": [["Y", "1a", 0, 0, 0], ["Y", "1a", 0.2425, 0.7352, 0.5023], ["Cu", "1a", 0.5624, 0.0423, 0.3705], ["Cu", "1a", 0.5679, 0.3037, 0.867], ["Se", "1a", 0.0061, 0.5066, 0.0196], ["Se", "1a", 0.2456, 0.2298, 0.4907], ["Se", "1a", 0.4958, 0.9825, 0.9912], ["Se", "1a", 0.7534, 0.7447, 0.5186]], "relaxed_in": "r²SCAN", "starting_structure": "a calculated one from the Alexandria database"}, "ground_state": {"method": "r²SCAN", "program": "dft", "energy_above_hull_meV_per_atom": 80, "magnetic_order": "none"}, "notes_on_the_results": {"notes": ["Every transition is moved up by 0.58 eV, which makes the least direct gap 1.83 eV, as in HSE06. The band gap in HSE06 is 1.52 eV, and without phonons nothing is absorbed between the two.", "The transition across r²SCAN's least direct gap, at Γ, is weak: its Kane energy 2|p|²/m is 0.07 eV, as a mean over polarisations. The first transition at that point whose mean Kane energy is 1 eV or more lies 1.01 eV higher.", "Direct absorption that is under 1 per μm, but can still matter in a thick piece, begins at the least direct gap of 1.83 eV.", "Some polarisation reaches 1 per μm at 2.12 eV, and at 2.29 eV all of them do, a spread of 0.17 eV. The first polarisation lies nearly perpendicular to the ac plane and the last at 39° from c, 87° apart.", "Up to 9 eV, the mean ε₂, smoothed by 0.1 eV, has peaks of 8.0 at 3.3 eV, 7.9 at 4.5 eV and 7.2 at 6.4 eV.", "Light of 589 nm lies above the direct gap, so the index there is the real part of a complex one, which we haven't tested and which can change fast with the wavelength. The mean index rises by 0.4274 from 656 to 486 nm, for an Abbe number of 5.0, which doesn't count, since the crystal absorbs at or near those wavelengths.", "Sunlight (AM1.5G) offers 28.5 mA/cm² above the band gap of 1.52 eV, of which a film 500 nm thick on a mirror, with no reflection at its front, absorbs 12.0 by direct transitions. With only the radiative loss of a perfect absorber with that gap, a film's efficiency would be 13.2%. With so indirect a gap a real film also absorbs with a phonon's help, as silicon does, and could be far more efficient.", "The remaining notes are on the crystal's structure and ground state.", "Another structure of this formula, one built by analogy with a form of CuScSe₂, in space group C2/m, lies 77 meV per atom below the crystal."]}, "run_times": {"this_property": ["HSE06 single point with band energies (8 atoms, 100 k-points, bands at 4 k-points): 60 s on 16 vCPUs (Intel Xeon).", "r²SCAN single point with independent-particle optics (8 atoms, 96 k-points, 48-point k-mesh for the optics, 108 bands, k·p interpolation between the k-points): 92 s on 4 vCPUs (Intel Xeon).", "r²SCAN single point with independent-particle optics (8 atoms, 96 k-points, 1 k-point for the optics, 23 empty bands): 54 s on 4 vCPUs (Intel Xeon).", "Together these used 26 vCPU-minutes."]}}